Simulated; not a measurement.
{"formula": "Na3AcBi2Te6", "space_group": "C2/m", "property": "electric field gradients and quadrupole couplings", "method": {"name": "r²SCAN+rVV10", "program": "dft", "known_error": "In our tests on 74 crystals, 83 quadrupole couplings of various elements lay typically 10% from the measured ones, and within 25% four times in five, though small ones can be far off."}, "notes": ["The gradients are for atoms at rest. Vzz is the tensor's principal value of largest size. A coupling is the size of eQVzz/h, for the isotope's tabulated quadrupole moment Q (Stone, IAEA, INDC(NDS)-0833, 2021, and for Bi arXiv:2503.19488). A site's number counts its element's sites in the structure's order. The gradients are calculated with harder PAW data than usual, which can change the gradients at elements other than Bi by about a tenth.", "Spin–orbit coupling is left out, which can move the gradients at and beside Bi and Te. In our tests it moved some heavy elements' by next to nothing, and Bi's in Bi₂Se₃ by over half.", "The remaining notes are on the crystal's structure and ground state.", "Without spin–orbit coupling, the gap in r²SCAN+rVV10 of a compound of Pb, Bi or Po can be far wider than the real one, as it is in PbTe and Bi₂Te₃.", "With spin–orbit coupling a gap in r²SCAN+rVV10 is usually too narrow, so it needn't be nearer the real one than the gap without."], "structure": {"cell": {"a": 7.882, "b": 13.666, "c": 7.95, "beta": 109.37}, "sites": [["Na", "2a", 0, 0, 0], ["Na", "4g", 0, 0.3355, 0], ["Bi", "4h", 0, 0.1676, 0.5], ["Ac", "2d", 0, 0.5, 0.5], ["Te", "4i", 0.2332, 0, 0.7462], ["Te", "8j", 0.2439, 0.175, 0.2556]], "relaxed_in": "r²SCAN+rVV10", "starting_structure": "a calculated one from the Alexandria database"}, "values": {"sites": {"Na1": {"Vzz_1e21_V_per_m2": -0.6, "asymmetry": 0.09, "isotope": "23Na", "quadrupole_coupling_size_MHz": 1.5, "highest_NQR_line_MHz": 0.751}, "Na2": {"Vzz_1e21_V_per_m2": 0.29, "asymmetry": 0.4, "isotope": "23Na", "quadrupole_coupling_size_MHz": 0.72, "highest_NQR_line_MHz": 0.369}, "Bi": {"Vzz_1e21_V_per_m2": -1.84, "asymmetry": 0.54, "Vzz_axis": "at 61° to its shortest bond (to Te)", "isotope": "209Bi", "quadrupole_coupling_size_MHz": 18.8, "highest_NQR_line_MHz": 3.06}, "Ac": {"Vzz_1e21_V_per_m2": 4.14, "asymmetry": 0.27}, "Te1": {"Vzz_1e21_V_per_m2": -23.6, "asymmetry": 0.03}, "Te2": {"Vzz_1e21_V_per_m2": -25.3, "asymmetry": 0.08}}}, "ground_state": {"method": "r²SCAN+rVV10", "program": "dft", "energy_above_hull_meV_per_atom": 8, "magnetic_order": "none"}, "notes_on_the_results": {"notes": ["By Löwdin's projections, Bi's p orbital along the axis of Vzz holds 0.82 electrons, and the two across it 0.82 each on average. These counts move charge from anions to cations, so they compare only between sites with like neighbours, and to about 0.03 electron. In our tests an imbalance of under 0.2 electron followed the gradient poorly."]}, "run_times": {"this_property": ["r²SCAN+rVV10 single point with electric field gradients (12 atoms, 96 k-points, 800 eV cutoff): 75 s on 16 vCPUs (Intel Xeon).", "r²SCAN+rVV10 single point (12 atoms, 96 k-points): 12 s on 16 vCPUs (AMD EPYC).", "Together these used 23 vCPU-minutes."]}}